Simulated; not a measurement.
{"formula": "La4InSbS9", "space_group": "P4_12_12", "property": "the gap and the moments in a hybrid functional", "method": {"name": "a hybrid functional, starting from the crystal as relaxed in r²SCAN", "program": "dft", "settings": {"hybrid": "B3LYP"}, "run_in": "B3LYP", "as_run": ["The DFT code calculated the crystal as relaxed in r²SCAN, with no atom moved, in B3LYP, which has 20% exact exchange at every range, with parameters fitted to molecules."], "in_general": "Bands and any moments are made self-consistent in the hybrid from the ground state's magnetic order, with atoms held and without spin–orbit coupling. The less a crystal screens, the more exact exchange it needs. In our tests against 125 nonmagnetic solids' measured gaps, HSE06 was mostly nearer where PBE0 gave under 5 eV, which averaged 0.5 too wide. PBE0 was nearer above. Beyond 6.5 eV both fell short. The DFT code gives the levels and the moments, and our own scripts find the band edges among them."}, "notes": ["The DFT code calculated the crystal as relaxed in r²SCAN, with no atom moved, in B3LYP, which has 20% exact exchange at every range, with parameters fitted to molecules."], "structure": {"cell": {"a": 10.36, "c": 28.413}, "sites": [["La", "8b", 0.0007, 0.2333, 0.1991], ["La", "8b", 0.0101, 0.351, 0.0517], ["La", "8b", 0.0566, 0.7279, 0.9072], ["La", "8b", 0.06, 0.2748, 0.9105], ["In", "8b", 0.0122, 0.7966, 0.0468], ["Sb", "8b", 0.0085, 0.1346, 0.6935], ["S", "4a", 0.1813, 0.1813, 0], ["S", "4a", 0.8095, 0.8095, 0], ["S", "8b", 0.0033, 0.6049, 0.0981], ["S", "8b", 0.0001, 0.4967, 0.717], ["S", "8b", 0.0049, 0.983, 0.103], ["S", "8b", 0.0108, 0.1727, 0.7877], ["S", "8b", 0.0194, 0.8134, 0.8001], ["S", "8b", 0.1744, 0.7017, 0.626], ["S", "8b", 0.1869, 0.2991, 0.1273], ["S", "8b", 0.1941, 0.7982, 0.5049]], "relaxed_in": "r²SCAN", "starting_structure": "a measured one from the Crystallography Open Database"}, "values": {"band_gap_by_B3LYP_in_eV": 3.62}, "notes_on_the_results": {"notes": ["Band gap (B3LYP): 3.62 eV, direct, at Γ. r²SCAN's own gap is 2.66 eV, from Γ to M, and its least direct gap is 2.68 eV."]}, "run_times": {"this_calculation": ["B3LYP single point (120 atoms, 4 k-points): 2.8 min on 32 vCPUs (Intel Xeon)."]}}